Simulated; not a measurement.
{"material": "amorphous Hf₀.₇Al₀.₃O₁.₅₉N₀.₁₈ on SiGe", "family": "amorphous insulators on silicon, germanium and other cubic channels", "design": {"channel": "SiGe", "host": "Hf", "guest": "Al", "share": 0.3, "nitrogen": 0.1}, "what": "band alignment of amorphous Hf₀.₇Al₀.₃O₁.₅₉N₀.₁₈ and SiGe(001), as the mean of 10 stacks", "method": "A stack is periodic, with two abrupt interfaces on SiGe(001), and has no native oxide, interlayer, hydrogen or fixed charge. The insulator has just enough extra anions to take the electrons of the faces' cut bonds. The channel is an unstrained, ordered cell of eight atoms, and not a random alloy. The insulator was melted and quenched between the faces by the learned potential PET-MAD, with every mass set to 25 u, under restraints that keep the channel whole, its back bonds free of anions, the anions apart and the film unpolarised. Then r²SCAN relaxed it for up to about eight steps at one k-point, with the channel's inner planes held, and lined up the two sides by the potentials at their atoms. The insulator's edges are medians over 6 cells of the glass alone, which PET-MAD quenched and r²SCAN relaxed. They are from PBE0 with 1/ε∞ of exact exchange, in one snapshot of PET-MAD's zero-point and 300 K vibrations. The channel's edges are HSE06's at r²SCAN's lattice, with the valence edge raised as spin–orbit coupling raises r²SCAN's. The code is our DFT code, but for the channel's lattice and spin–orbit shift and the glass's ε∞, which are VASP's. The optical permittivity is from r²SCAN in VASP.", "check_against_measurements": {"summary": "This method failed its check, against internal photoemission from one group on 12 channels and photoemission from seven groups on silicon. Between channels, a change in the insulator's conduction edge over the channel's valence edge was 0.68 eV off (root mean square), where 0.5 was allowed and predicting no change gives 0.70. A change of insulator was 0.69 eV off for electrons, against 0.64, and 0.87 for holes, against 0.92. Without silica, both were about twice as far off as predicting no change. Against internal photoemission, the conduction edges of insulators other than silica lay 0.5 eV too low on silicon, on average, and 0.5 eV too high on germanium. Barriers for holes were 0.7 eV too high on average, and Al₂O₃'s and HfO₂'s on silicon 0.9 to 2.3 eV too high. Nine of the alloy channels weren't compared, SiGe among them. The channel's gap, which the barrier for electrons subtracts, is unchecked, as are the density, the permittivity and the bonds.", "properties": {}}, "caveats": ["The potential feels no long-range field, and it sets where the ions near the interface end up, and so the interface's dipole. Melting eight pairs again in r²SCAN moved their mean barriers by up to 0.7 eV, and the standard errors leave that out.", "A stack has a gap if r²SCAN gives it over 0.3 eV at its one k-point. The others are averaged in, and the mean is unsound if they are the majority.", "By our own rule, a cell is partly crystallised if its cations' strongest Bragg peak is over half a perfect crystal's. Glassy ones have 0.15 to 0.4 of it, and some lie between.", "The hybrid's gaps of these glasses can miss those of real films by about 2 eV either way. Silica's is 9.9 eV against a measured 8.9 (Afanas'ev and Stesmans, 2000)."], "percent_of_stacks_with_a_gap": 100.0, "channel_gap_ev": 0.881, "values": {"electron_barrier_ev": 1.934, "hole_barrier_ev": 2.651, "insulator_gap_ev": 5.465, "density_g_cm3": 7.595, "optical_permittivity": 4.007}, "standard_errors_of_sampling": {"electron_barrier_ev": 0.102, "hole_barrier_ev": 0.098, "insulator_gap_ev": 0.058, "density_g_cm3": 0.032, "optical_permittivity": 0.027}, "standard_deviation_between_stacks_ev": 0.236, "with_the_glass_edges_from": {"r2scan": {"electron_barrier_ev": 1.328, "hole_barrier_ev": 1.776}, "hse06": {"electron_barrier_ev": 1.663, "hole_barrier_ev": 2.372}, "dielectric_dependent_pbe0_at_rest": {"electron_barrier_ev": 2.031, "hole_barrier_ev": 2.773}}, "partly_crystallised_but_counted_with_the_rest": {"stacks": "0 of 10", "cells_of_the_glass": "0 of 6"}, "definitions": "The barrier for holes is the channel's valence edge less the insulator's, and that for electrons is the insulator's conduction edge less the channel's. By our own rule, the glass's valence edge passes over one filled level for every 20 anions, which in oxides usually puts it 0.2 to 0.7 eV under the highest, and with nitrogen can put it further. Its conduction edge passes over up to as many empty levels that are spread over fewer than ten atoms.", "run_times": ["r²SCAN and HSE06 on the channel's crystal in our DFT code (8 atoms): 40 s on 16 vCPUs (AMD EPYC).", "melt, quench and vibrations of the glass with PET-MAD, 6 runs (110 atoms): 923 to 3,833 s each on 4 vCPUs (AMD EPYC, Intel Xeon).", "r²SCAN relaxation of the glass in our DFT code, 6 runs (110 atoms): 188 to 719 s each on 16 vCPUs (AMD EPYC, Intel Xeon).", "levels of the glass in our DFT code, once with HSE06 and twice with dielectric-dependent PBE0, 6 runs (110 atoms): 466 to 1,047 s each on 16 vCPUs (AMD EPYC, Intel Xeon).", "melt and quench of the insulator on the channel with PET-MAD, 10 runs (225 atoms): 589 to 947 s each on 16 vCPUs (AMD EPYC, Intel Xeon).", "r²SCAN relaxation of the stack in our DFT code, 10 runs (225 atoms): 193 to 536 s each on 16 vCPUs (AMD EPYC, Intel Xeon)."]}